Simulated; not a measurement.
{"formula": "Ni", "space_group": "Fm-3m", "property": "sound speeds, the Debye temperature, and rough estimates of the thermal conductivity", "method": {"name": "Christoffel's equation for sound, starting from the crystal as relaxed in PBEsol", "program": "dft", "run_in": "PBEsol", "by_quantity": ["Debye temperature, longitudinal speed of sound, transverse speed of sound: PBEsol, from the elastic constants"], "in_general": "The elastic constants, from strained cells in the ground state's own method, give the speeds and the Debye temperature. Cahill's model gives the conductivity of a glass, and Slack's formula a rough one for the crystal, with no scattering calculated and the anharmonicity guessed from Poisson's ratio. In our test on 51 measured crystals, with r²SCAN's elastic constants, Slack's was typically off by a factor of 2.6, either way. The ground state's own program gives the stresses. Our own scripts fit the elastic constants to them, and apply the published formulas."}, "structure": {"cell": {"a": 3.463}, "sites": [["Ni", "4a", 0, 0, 0]], "relaxed_in": "PBEsol", "starting_structure": "a measured one from the Crystallography Open Database"}, "values": {"longitudinal_sound_speed_of_a_polycrystal_in_km/s": 6.33, "shear_sound_speed_of_a_polycrystal_in_km/s": 3.41, "Debye_mean_of_the_sound_speeds_in_km/s": 3.77, "highest_sound_speed_in_any_direction_in_km/s": 6.78, "lowest_sound_speed_in_any_direction_in_km/s": 2.68, "acoustic_impedance_of_a_polycrystal_in_MRayl": 59.4, "Debye_temperature_from_the_elastic_constants_in_K": 514, "least_lattice_thermal_conductivity_at_300_K_by_Cahill's_model_in_W/(m_K)": 1.26, "lattice_thermal_conductivity_at_300_K_by_Slack's_formula_in_W/(m_K)": null}, "notes_on_the_results": {"notes": ["Sound, from the elastic constants by the DFT code's PBEsol: in a polycrystal 6.33 km/s lengthwise and 3.41 in shear, from a bulk modulus of 231 GPa, a shear modulus of 109 GPa and a density of 9.39 g/cm³. Its acoustic impedance is 59.4 MRayl.", "The three waves' speeds in km/s are 5.85, 4.01 and 4.01 along a. Over all directions they range from 2.68 to 6.78.", "Debye temperature: 514 K, from a mean speed of 3.77 km/s, which is over the single crystal's directions and weights the slowest waves most.", "Cahill's model gives 1.26 W/(m K) at 300 K for the conductivity that its lattice would have as a glass, which is roughly the least that it could have.", "In PBEsol it is a metal, whose electrons carry and scatter heat, so Slack's estimate is left out."]}, "run_times": {"this_calculation": ["PBEsol relaxation in a fixed cell for the elastic constants, 2 runs (1 atom, 33×33×33 k-mesh, spin-polarised, 1 step): 27 to 34 s each on 16 vCPUs.", "PBEsol relaxation in a fixed cell for the elastic constants (1 atom, 33×33×33 k-mesh, spin-polarised, 1 step): 14 s on 4 vCPUs (Intel Xeon).", "Together these used 17 vCPU-minutes."]}}